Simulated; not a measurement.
{"formula": "Pb4FeSb6S14", "space_group": "P2_1/c", "property": "the elastic constants, and the bulk, shear and Young's moduli", "method": {"name": "small strains, starting from the crystal as relaxed in PBE+U (U = 3.5 eV on Fe)", "program": "our DFT code", "run_in": "PBE+U", "as_run": ["Our DFT code strained the relaxed crystal, in PBE+U."], "in_general": "The cell is strained slightly along each independent direction, its atoms are relaxed, and the elastic constants are read from the stresses, in the ground state's own method and magnetic order. The moduli are Hill's means for a dense polycrystal at 0 K. They say how a perfect crystal gives at first, and nothing of when it yields or breaks. Our DFT code, VASP or ABINIT gives the forces and stresses, and our own scripts fit the constants to them. Outside our DFT code they also relax the atoms, and they correct VASP's stress for its cutoff."}, "notes": ["Our DFT code strained the relaxed crystal, in PBE+U."], "structure": {"cell": {"a": 4.083, "b": 19.577, "c": 16.076, "beta": 93.42}, "sites": [["Pb", "4e", 0.0666, 0.1391, 0.1844], ["Pb", "4e", 0.1137, 0.2454, 0.4244], ["Fe", "2a", 0, 0, 0], ["Sb", "4e", 0.3034, 0.6609, 0.876], ["Sb", "4e", 0.328, 0.5576, 0.1049], ["Sb", "4e", 0.3847, 0.0551, 0.8158], ["S", "4e", 0.0274, 0.601, 0.5881], ["S", "4e", 0.0656, 0.0093, 0.2872], ["S", "4e", 0.1133, 0.1068, 0.4989], ["S", "4e", 0.1741, 0.2007, 0.717], ["S", "4e", 0.3552, 0.7296, 0.4519], ["S", "4e", 0.3996, 0.6652, 0.1845], ["S", "4e", 0.4566, 0.548, 0.4057]], "relaxed_in": "PBE+U (U = 3.5 eV on Fe)", "starting_structure": "a measured one from the Crystallography Open Database"}, "values": {"bulk_modulus_in_GPa": 24, "shear_modulus_in_GPa": 11, "Young's_modulus_in_GPa": 29}, "notes_on_the_results": {"notes": ["Elastic constants in GPa (atoms relaxed under strains of about 1%, x along a and y in the plane of a and b): C₁₁ = 44.6, C₁₂ = 15.3, C₁₃ = 21.7, C₂₂ = 34.7, C₂₃ = 14.8, C₃₃ = 34.2, C₄₄ = 15.9, C₅₅ = 13.7, C₆₆ = 7.3, C₁₅ = 1.6, C₂₅ = −0.4, C₃₅ = 1.5, C₄₆ = 0.1.", "A polycrystal, by Hill's mean: bulk modulus 23.8 GPa, shear modulus 11.0 GPa, Young's modulus 28.6 GPa, Poisson's ratio 0.30."]}, "run_times": {"this_calculation": ["Our DFT code, PBE+U relaxation in a fixed cell for the elastic constants, 9 runs (50 atoms, 16 k-points, spin-polarised): from 2.9 min (5 steps) to 11 min (7 steps) on 16 vCPUs, summing to 48 min."]}}